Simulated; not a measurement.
{"formula": "AgCrIrO6", "space_group": "P-31c", "property": "magnetic ground state among collinear orders", "method": {"name": "r²SCAN", "program": "The DFT code, and the DFT code for spin–orbit coupling, in r²SCAN's locally collinear form", "known_error": "On oxides and halides that come out as metals without a U in our tests, it told rightly whether a magnet has a net moment or is an antiferromagnet in 25 of 44, and gave moments to 32 of 38 that have no magnetic order. Its competing phases and elements may have used any of our builds. Put on one zero, their energies agreed within 0.13 meV per atom in nine of ten, but about one magnetic run in fifty ended in another state."}, "notes": ["The moments are spins alone, and a site's is that within a sphere whose radius is about 0.4 of its atom's shortest bond. That holds only a third to three quarters of a 4d or 5d ion's spin.", "The values with spin–orbit coupling rest on a further run, with no atom moved and the spins started along c. All the others leave it out.", "Plain r²SCAN's moments in the antiferromagnetic metals that we tested were about right where the measured ones are large, but 1 to 2 μB too high where those are about 2 μB or less. Plain r²SCAN also gives moments, small or large, to many metals that have no magnetic order.", "Without a U, r²SCAN can turn an insulating oxide or halide with moments into a metal.", "The magnetic orders were compared without spin–orbit coupling, which is strong on Ir, and can change which is lowest."], "caution": "Some of these results are doubtful; see the notes after them.", "values": {"magnetic_order": "antiferromagnetic", "kind_of_order_is_decided_in_this_method": true, "net_moment_μB_per_formula_unit": 0.0, "site_moments_μB": {"Cr": [1.55, -1.55], "Ir": [0.59, -0.59], "O": [0.23, -0.23, 0.17, -0.17, 0.05, -0.05]}, "with_spin_orbit": {"sizes_of_spin_moments_μB": {"Cr": 1.56, "Ir": 0.53, "O": {"from": 0.05, "to": 0.21}}}, "without_it_on_the_same_k_points": {"sizes_of_spin_moments_μB": {"Cr": 1.56, "Ir": 0.6, "O": {"from": 0.05, "to": 0.23}}}, "list_of_orders": [{"order": "the ground state's order (spins opposed in 2/3 of the Cr–Ir pairs at 2.93 Å and all at 4.57 Å)", "energy_meV_per_magnetic_atom": -6.7}, {"order": "Cr opposed to Ir (spins opposed in all of the Cr–Ir pairs at 2.93 Å and all at 4.57 Å)", "energy_meV_per_magnetic_atom": 0}, {"order": "spins opposed in 2/3 of the Cr–Ir pairs at 2.93 Å and none at 4.57 Å", "energy_meV_per_magnetic_atom": 2.1}, {"order": "spins opposed in all of the Cr–Ir pairs at 2.93 Å and half at 4.57 Å", "energy_meV_per_magnetic_atom": 5.6}]}, "structure": {"cell": {"a": 5.069, "c": 9.203}, "sites": [["Ag", "2b", 0, 0, 0], ["Cr", "2c", "1/3", "2/3", 0.25], ["Ir", "2d", "2/3", "1/3", 0.25], ["O", "12i", -0.0052, 0.3726, 0.6375]], "relaxed_in": "r²SCAN", "starting_structure": "a calculated one from the Alexandria database"}, "ground_state": {"method": "r²SCAN", "program": "The DFT code, and the DFT code for spin–orbit coupling, in r²SCAN's locally collinear form", "energy_above_hull_meV_per_atom": 131}, "notes_on_the_results": {"notes": ["By their coarse meshes of k-points, the list's energies can be several meV off.", "Spins are opposed in 2/3 of the Cr–Ir pairs at 2.93 Å. The spins form (102) layers 1.1 to 2.1 Å apart, two up and two down.", "This is the lowest state found from 21 collinear starts. The list's distances and energies, per Cr or Ir atom, are from rougher runs with fewer k-points, on the structure relaxed from parallel spins. With the two compared states relaxed and with the full k-points, this state lies 18.4 meV per Cr or Ir atom below the state that parallel spins led to. Some spins of a parallel start turned over by themselves, so there is no relaxed parallel state to compare with. The list leaves out further states, from +10.6 up.", "In its magnetic order, a distortion strains the crystal by up to 1.8% and shifts atoms by up to 0.06 Å, which is averaged out in the structure that is given.", "With spin–orbit coupling, Ir's spin density can point many ways within each atom, and r²SCAN has no unique form for that. The run with it takes the locally collinear form, which follows the spin's direction at each point. The gap and Ir's spin can depend strongly on that choice, and on the code. The projected form, which is the DFT code's default and takes only the spin along one axis, tends to give narrower gaps, and the multicollinear form wider ones. None is known to be the most accurate.", "The integral of the spin density's size, whatever its direction, is 3.74 μB per formula unit with the coupling and 3.91 without it."]}}